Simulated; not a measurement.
{"material": "amorphous C₈₂Si₁₈ at 2.931 g/cm³", "nominal_atomic_percent": {"C": 82.0, "Si": 18.0}, "how_its_cells_were_made": "Learned potentials (NEPs) cooled 6 melts of about 100 atoms (starting temperature 4500 to 4700 K) at 41 to 160 K/ps, at the stated density. Of several coolings of each, the amorphous one of lowest energy was annealed by the learned potential PET-MAD. The amorphous ones were 4 from NEP89. VASP, in r²SCAN+rVV10 without spin, then relaxed each glass's atoms at 0 K. Springs hindered gas molecules from forming while it was hot. The density is an input. So fast a quench leaves far more dangling bonds than a real film has, and the composition may really crystallise or unmix.", "cell": "Number 4 of 4. One cell's values scatter about the glass's.", "atoms_in_the_cell": {"C": 82, "Si": 18}, "structure": {"method": "A learned potential's quench, last relaxed in r²SCAN+rVV10 by our DFT code.", "cubic_cell_side_angstrom": 9.452, "positions_angstrom": {"C": [[2.95, 9.25, 0.32], [8.89, 3.85, 5.48], [6.17, 2.47, 1.63], [3.6, 7.18, 6.02], [3.62, 3.71, 9.44], [8.42, 0.9, 6.39], [8.77, 7.46, 5.34], [1.4, 0.59, 6.77], [7.14, 1.15, 4.37], [8.13, 5.68, 1.35], [0.26, 6.77, 4.5], [2.56, 7.91, 4.0], [0.92, 0.62, 4.49], [2.61, 0.42, 8.64], [1.92, 2.15, 2.73], [0.71, 1.63, 3.58], [2.23, 4.77, 2.02], [6.03, 9.34, 6.21], [8.27, 2.67, 8.25], [4.35, 7.28, 1.78], [7.67, 5.57, 3.58], [1.21, 3.31, 8.9], [7.26, 6.3, 6.81], [7.84, 8.34, 4.76], [2.11, 3.87, 4.82], [1.59, 6.79, 7.27], [8.05, 2.68, 0.22], [2.32, 6.54, 8.46], [1.41, 6.04, 1.51], [2.96, 3.53, 7.12], [0.47, 3.7, 6.59], [6.92, 6.78, 3.09], [7.29, 7.89, 1.05], [1.69, 6.86, 4.73], [3.22, 0.79, 5.06], [4.33, 6.99, 7.17], [5.61, 2.01, 2.79], [5.96, 0.85, 3.63], [9.43, 6.4, 2.08], [3.99, 7.64, 4.63], [1.35, 6.21, 0.03], [1.98, 8.78, 1.26], [1.85, 3.78, 6.23], [7.11, 1.63, 0.71], [9.23, 7.95, 1.97], [4.78, 2.97, 3.63], [1.52, 3.46, 2.1], [8.91, 3.22, 1.12], [7.39, 0.15, 5.5], [8.64, 6.9, 6.68], [4.35, 3.47, 6.69], [8.26, 1.11, 7.97], [2.22, 6.97, 6.08], [7.35, 8.14, 3.44], [0.36, 0.65, 5.86], [0.58, 8.82, 1.29], [5.84, 4.65, 0.16], [8.41, 5.58, 9.37], [2.26, 9.42, 4.16], [7.08, 6.67, 1.61], [8.45, 3.46, 2.5], [9.44, 0.59, 8.79], [3.56, 0.66, 7.6], [3.49, 4.6, 1.2], [0.21, 6.59, 7.5], [2.8, 0.69, 6.45], [9.25, 0.39, 0.69], [7.54, 4.58, 2.29], [0.8, 3.31, 0.81], [2.58, 3.43, 8.51], [4.93, 3.65, 9.0], [6.87, 0.85, 8.77], [8.1, 0.69, 1.57], [0.16, 3.31, 7.9], [1.24, 0.5, 8.15], [6.97, 3.32, 7.48], [5.39, 3.03, 7.75], [7.83, 8.71, 2.12], [3.71, 6.59, 8.38], [6.25, 4.03, 1.56], [0.11, 6.12, 8.86], [9.2, 5.87, 3.48]], "Si": [[5.39, 1.11, 7.6], [7.11, 5.05, 8.27], [8.39, 1.76, 3.1], [4.75, 4.43, 2.55], [2.58, 7.36, 2.18], [4.53, 6.0, 0.47], [0.34, 3.95, 3.73], [6.02, 7.65, 7.12], [4.84, 9.36, 4.78], [7.36, 5.05, 5.35], [4.59, 9.01, 1.17], [3.1, 2.47, 4.19], [2.77, 0.58, 2.39], [5.4, 3.74, 5.22], [2.64, 5.32, 3.93], [4.99, 6.58, 3.37], [6.42, 8.6, 9.16], [7.55, 2.58, 5.78]]}}, "density": {"method": "It's an input.", "g_per_cm3": 2.93}, "pressure": {"method": "The static pressure at that density, in r²SCAN+rVV10 by our DFT code.", "known_error": "It was within 1.5 GPa of VASP's in 19 films. It depends on the quench, and isn't a prediction of a deposited film's stress.", "gpa": 9.4}, "thermal_conductivity": {"method": "Calculated by the harmonic theory of Allen and Feldman, in r²SCAN+rVV10 without spin, by our plane-wave PAW DFT code. That relaxed the cell's atoms again at its volume, to 0.003 eV/Å, and found its force constants by perturbation theory, at 500 eV and the k-point (¼, ¼, ¼). They were interpolated to 4×4×4 wavevectors. The long-ranged forces of the Born charges are left out in this cell, where the filled and empty levels at that k-point, which may be a defect's, lie within 0.5 eV, and the levels there are smeared by 0.05 eV. A mode's diffusivity sums its couplings to the others by the heat flux, and we gave that sum's delta function a Gaussian's standard deviation of 2.4 meV, which is four spacings of the lower half of the modes. The modes have Bose–Einstein statistics, and the structure is frozen at every temperature. Anharmonicity, the long free paths of sound waves, any electrons' heat and a film's interfaces are left out.", "known_error": "It failed its check, and can read far too low. For 17 films of silicon nitride, silicon and carbon at room temperature, it gave a median 0.7 of the measured value, and 0.4 to 1.0 for eight in ten. It told them apart no better than one constant does. Hydrogenated silicon came out at a third of the measured value, and a bulk diamond-like carbon at under a tenth. Three carbon films read 0.8 to 1.5 at room temperature, and 0.4 to 0.9 at 100 K.", "cautions": ["Some of these results are doubtful; see the notes after them."], "at_300_k_w_per_m_k": 1.49, "along_x_y_and_z_at_300_k_w_per_m_k": [1.63, 1.09, 1.74], "by_temperature_w_per_m_k": {"100 K": 0.491, "150 K": 0.83, "200 K": 1.11, "250 K": 1.32, "300 K": 1.49, "400 K": 1.71, "500 K": 1.85, "600 K": 1.94}, "notes_on_the_results": {"cautions": ["In this cell, halving or doubling the Gaussian changes the value at 300 K by 12%.", "In this cell, halving or doubling the Gaussian changes the value at 100 K by 32%."]}}, "notes_on_the_results": {"remarks": ["2 of the 6 melts ended with crystallites or stacked layers, and are left out."]}, "run_times": ["r²SCAN+rVV10 relaxation, perturbation theory and Allen–Feldman sums in our DFT code (100 atoms): 380 s on 16 vCPUs (AMD EPYC)."]}